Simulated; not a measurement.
{"formula": "Bi3IrO7", "space_group": "Cmcm", "property": "surface energy and work function", "of": {"face": "(0 1 1)", "termination": "O, with 2 O at 0.23 Å beneath it as cut"}, "method": {"name": "r²SCAN on a slab", "program": "dft", "known_error": "In our r²SCAN tests on four faces of Fe and Ni, work functions were 0.25 to 1.0 eV too low, and Fe's mean surface energy matched measurement; other magnets' are untested."}, "notes": ["The slab was started in the crystal's magnetic order, and no other was tried at the face.", "The surface stress is rough: in our test on one face of a metal, it went from 0.8 to 1.9 N/m with the mesh and the thickness.", "The cut breaks 11.9 Bi–O (2.30 to 2.46 Å) and 2.0 Ir–O (1.98 Å) bonds per nm², for the two new faces together.", "The slab is bare and stoichiometric. A learned potential (PET-OMat) chose its cut and starting positions, from which r²SCAN relaxed it, with its middle held. A reconstruction may have been missed, and no other thickness was tried.", "The values leave out spin–orbit coupling.", "The remaining notes are on the crystal's structure and ground state.", "Without a U, r²SCAN can turn an insulating oxide or halide with moments into a metal.", "r²SCAN can give a metal moments that are too large, or that the real one lacks, and can choose the wrong order."], "caution": "The crystal's structure or ground state is in some doubt; see the notes after the results.", "values": {"surface_energy_J_per_m2": 0.68, "work_function_eV": 4.9, "tensile_surface_stress_averaged_over_directions_N_per_m": -0.2, "outer_atoms_move_out_from_slab_middle_A": {"O": -0.03}}, "structure": {"cell": {"a": 7.701, "b": 10.678, "c": 7.5}, "sites": [["Bi", "4a", 0, 0, 0], ["Bi", "8g", 0.2352, 0.2634, 0.25], ["Ir", "4b", 0, 0.5, 0], ["O", "4c", 0, 0.137, 0.25], ["O", "4c", 0, 0.4407, 0.25], ["O", "4c", 0, 0.8629, 0.25], ["O", "16h", 0.1918, 0.3781, 0.5308]], "relaxed_in": "r²SCAN", "starting_structure": "a calculated one from the Alexandria database", "slab": {"atoms": 88, "thickness_A": 12.3, "surface_cell": {"a": 7.7, "b": 13.05, "gamma": 90.0}}}, "ground_state": {"method": "r²SCAN", "program": "dft", "energy_above_hull_meV_per_atom": 32, "magnetic_order": "ferromagnetic", "kind_of_order_is_decided_in_this_method": false}, "notes_on_the_results": {"notes": ["The remaining notes are on the crystal's structure and ground state.", "The crystal lies 32 meV per atom above another structure of this formula, one built by analogy with a form of Bi₃SbO₇, in space group P-1.", "The magnetic order is undecided, since the lowest states are too close to rank with confidence.", "Spin–orbit coupling takes the ground state's largest spin moment from 0.29 to 0.20 μB."]}, "run_times": {"this_property": ["The learned potential PET-OMat, first guess at the structure, which DFT may not use (22 atoms): 9 s on 4 vCPUs (AMD EPYC).", "The learned potential PET-OMat, screening and relaxations of candidate slabs, 4 runs: from 3.5 min (at most 148 atoms, 1 face) to 9.0 min (at most 96 atoms, 13 faces) on 16 vCPUs, summing to 26 min.", "r²SCAN relaxation in a fixed cell (88 atoms, 15 k-points, spin-polarised, cell with vacuum, 7 steps): 3.9 min on 16 vCPUs (AMD EPYC).", "r²SCAN single point (88 atoms, 40 k-points, spin-polarised, cell with vacuum): 10 s on one H100 GPU.", "r²SCAN single point, 3 runs (22 atoms, spin-polarised): from 51 s (9×9×9 k-mesh) to 2.0 min (880 k-points) on 16 vCPUs (AMD EPYC), summing to 4.5 min.", "r²SCAN relaxation in a fixed cell, 3 runs (spin-polarised, cell with vacuum): from 1.7 min (44 atoms, 36 k-points, 7 steps) to 6.6 min (44 atoms, 30 k-points, 6 steps) on 16 vCPUs, summing to 13 min.", "r²SCAN single point, 4 runs (spin-polarised): from 2.3 min (44 atoms, 81 k-points, cell with vacuum) to 4.6 min (44 atoms, 440 k-points) on 16 vCPUs, summing to 14 min.", "Together these used 16 vCPU-hours and 10 s of an H100.", "These runs were for 4 cuts of its faces together."]}}